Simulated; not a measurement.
{"formula": "EuMgZnAs2", "space_group": "P3m1", "property": "magnetic ground state among collinear orders", "method": {"name": "r²SCAN", "program": "dft", "known_error": "On compounds whose moments are Eu's in our tests, it told rightly whether a magnet has a net moment or is an antiferromagnet in 40 of 65, gave a net moment to 25 of the 51 antiferromagnets, and gave moments to all 6 that have no magnetic order. Its competing phases and elements may have used any of our builds. Put on one zero, their energies agreed within 0.13 meV per atom in nine of ten, but about one magnetic run in fifty ended in another state."}, "notes": ["The moments are spins alone, and a site's is that within a sphere whose radius is about 0.4 of its atom's shortest bond.", "A label such as As2 counts that element's sites, in the structure's order.", "The polarisation is averaged over about 0.1 eV.", "r²SCAN can make the volume of a compound of divalent Eu 5% too small.", "r²SCAN can choose the wrong magnetic order in a metal."], "caution": "Some of these results are doubtful; see the notes after them.", "structure": {"cell": {"a": 4.29, "c": 7.171}, "sites": [["Eu", "1a", 0, 0, 0], ["Mg", "1b", "1/3", "2/3", 0.378], ["Zn", "1c", "2/3", "1/3", 0.6334], ["As", "1b", "1/3", "2/3", 0.7445], ["As", "1c", "2/3", "1/3", 0.2648]], "relaxed_in": "r²SCAN", "starting_structure": "a calculated one from the Open Quantum Materials Database"}, "values": {"magnetic_order": "ferromagnetic", "kind_of_order_is_decided_in_this_method": false, "net_moment_μB_per_formula_unit": 7.0, "magnetisation_T": 0.71, "site_moments_μB": {"Eu": 6.84, "As2": -0.03}, "spin_polarisation_at_fermi_level_percent": 99, "list_of_orders": [{"order": "parallel spins", "energy_meV_per_magnetic_atom": 0}, {"order": "spins opposed in none of the Eu–Eu pairs at 4.29 Å, all at 7.17 Å and none at 7.43 Å", "energy_meV_per_magnetic_atom": 1.0}, {"order": "spins opposed in 2/3 of the Eu–Eu pairs at 4.29 Å, none at 7.17 Å and 2/3 at 7.43 Å", "energy_meV_per_magnetic_atom": 12.3}, {"order": "spins opposed in 2/3 of the Eu–Eu pairs at 4.29 Å, half at 7.17 Å and 2/3 at 7.43 Å", "energy_meV_per_magnetic_atom": 12.6}]}, "ground_state": {"method": "r²SCAN", "program": "dft", "energy_above_hull_meV_per_atom": 0}, "notes_on_the_results": {"notes": ["By their coarse meshes of k-points, the list's energies can be several meV off.", "The magnetic order is undecided, since the lowest states are too close to rank with confidence. One of them has opposed spins and no net moment, and the values are for another.", "This is the lowest state found from seven collinear starts. The list's distances and energies, per Eu, are from rougher runs with fewer k-points, on the structure relaxed from parallel spins. With the full k-points, and relaxed only where that promised a gain, the best other state lies 0.8 meV per Eu higher. The list leaves out further states, from +12.8 up.", "The minority spin has a gap of 1.22 eV, with the Fermi level within 0.05 eV of its upper edge. r²SCAN puts europium's filled 4f states too high, which often closes a gap, and then makes its magnetic order and spin polarisation unreliable. In that functional the crystal's electrons nearly fill whole bands, so the real one may well be a semiconductor."]}}